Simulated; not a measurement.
{"formula": "Tl2FeF6", "space_group": "P-1", "property": "Mössbauer parameters", "of": {"nucleus": "57Fe"}, "method": {"name": "r²SCAN", "program": "dft", "known_error": ""}, "notes": ["The parameters are for atoms at rest. Velocities are for the γ ray of 14.41 keV. They are calculated without the U, on the structure and in the magnetic order that r²SCAN+U gave. The splitting has the sign of eQVzz, for the excited level's tabulated quadrupole moment Q of +160 mb (Stone, IAEA, INDC(NDS)-0833, 2021).", "The isomer shift is against α-iron, at room temperature, from the density at the nucleus by a straight line that is fitted to the measured shifts of 37 sites. It puts iron(III) oxides about 0.1 mm/s too high, and high-spin iron(II) salts as much too low. A negative field opposes the moment. The field isn't given as a value for a crystal with a gap, or with O, S, F, Cl or Br, since in high-spin iron(III) salts the functional gives only about 55% of the measured one, and in high-spin iron(II) salts the orbital and dipolar parts, which are left out, can cancel most of it.", "Spin–orbit coupling is left out, which can move the gradients at and beside Tl. In our tests it moved some heavy elements' by next to nothing, and Bi's in Bi₂Se₃ by over half.", "The gradients are those of the magnetic state, whose order, uneven filling of the orbitals or slight distortion can give a site a gradient or an asymmetry that the structure's symmetry forbids.", "Where the asymmetry is near 1, the signs and Vzz's axis say little.", "The remaining notes are on the crystal's structure and ground state.", "r²SCAN+U can choose the wrong magnetic order, or give one to a crystal that really has none."], "caution": "The crystal's structure or ground state is in some doubt; see the notes after the results.", "structure": {"cell": {"a": 5.025, "b": 6.683, "c": 8.783, "alpha": 83.3, "beta": 88.25, "gamma": 73.84}, "sites": [["Tl", "2i", 0.1061, 0.2567, 0.3873], ["Tl", "2i", 0.2133, 0.7516, 0.892], ["Fe", "2i", 0.4551, 0.7536, 0.2594], ["F", "2i", 0.1154, 0.8661, 0.1403], ["F", "2i", 0.2024, 0.357, 0.6225], ["F", "2i", 0.2606, 0.8493, 0.4435], ["F", "2i", 0.3779, 0.3308, 0.9367], ["F", "2i", 0.4011, 0.4775, 0.2928], ["F", "2i", 0.4829, 0.9713, 0.7734]], "relaxed_in": "r²SCAN+U (U = 2.5 eV on Fe)", "starting_structure": "a calculated one from the Open Quantum Materials Database"}, "values": {"sites": {"Fe": {"isomer_shift_mm_per_s": 0.55, "quadrupole_splitting_mm_per_s": 0.34, "Vzz_1e21_V_per_m2": 1.82, "asymmetry": 0.82, "Vzz_axis": "at 68° to its shortest bond (to F)", "contact_hyperfine_field_T": null, "spin_moment_in_atomic_sphere_μB": 3.94}}}, "ground_state": {"method": "r²SCAN+U", "program": "dft", "energy_above_hull_meV_per_atom": 105, "magnetic_order": "ferromagnetic", "kind_of_order_is_decided_in_this_method": false}, "notes_on_the_results": {"notes": ["At Fe the calculation gives a contact hyperfine field of −29.9 T.", "By Löwdin's projections, Fe's d orbitals hold 5.71 electrons, and dxy + dx²−y² − (dxz + dyz)/2 − dz² is +0.01, with z along the axis of Vzz. These counts move charge from anions to cations, so they compare only between sites with like neighbours, and to about 0.03 electron. A positive imbalance makes Vzz more positive, but uneven p orbitals, which aren't counted, often outweigh it.", "The remaining notes are on the crystal's structure and ground state.", "The crystal's relaxation began in space group Fm-3m with 9 atoms in the primitive cell, and didn't keep that symmetry.", "The magnetic order is undecided, since the lowest states are too close to rank with confidence.", "The electrons with a U may settle in several states, and this is the lowest that a search found in this cell.", "The ground state's Fermi level lies about 0.8 eV above a gap of about 0.5 eV, with 2 electrons between them for every 18 atoms, and about 0.7 eV below a gap of about 1.1 eV, with 2 holes between them for every 18 atoms.", "The crystal comes out as a metal with its U, which suits insulators: a U favours moments, and an order of charges or orbitals that would open a gap can be missed."]}, "run_times": {"this_property": ["r²SCAN single point, 3 runs (36 atoms, spin-polarised): from 81 s (20 k-points) to 8.6 min (180 k-points) on 16 vCPUs (Intel Xeon), summing to 16 min.", "r²SCAN single point with electric field gradients, 2 runs (36 atoms, spin-polarised): 3.5 min (96 k-points) and 9.6 min (200 k-points) on 16 vCPUs (Intel Xeon).", "Together these used 7.6 vCPU-hours."]}}